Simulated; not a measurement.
{"formula": "Y2SiO5", "space_group": "C2/c", "property": "point defect", "of": {"defect": "O vacancy", "site": ["O", "8f", 0.0898, 0.4978, 0.1415]}, "method": {"name": "r²SCAN supercell at one k-point, searched from several starting structures in PBEsol, corrected for its size, and set against HSE06's band edges, with the energies of the states that are stable or nearly so from a larger supercell of 192 atoms", "program": "VASP 6.6.1, with our DFT code for the band edges and the permittivity, and pydefect 0.10.1 for the correction", "known_error": "Seven anion vacancies' levels were 0.6 eV from measured ones on average; formation energies were 0.5 eV off for Schottky and Frenkel pairs, nearly all in halides, and a like calculation of neutral oxygen vacancies was 0.8 eV off; those tests had no larger supercell."}, "notes": ["The remaining notes are on the crystal's structure and ground state.", "The gap in r²SCAN is typically 20 to 30% too narrow, by our tests."], "caution": "Some of these results are doubtful; see the notes after them.", "structure": {"cell": {"a": 14.431, "b": 6.739, "c": 10.426, "beta": 122.2}, "sites": [["Y", "8f", 0.0367, 0.2446, 0.4653], ["Y", "8f", 0.1416, 0.1234, 0.8352], ["Si", "8f", 0.1814, 0.4094, 0.3075], ["O", "8f", 0.0178, 0.0954, 0.8974], ["O", "8f", 0.0898, 0.4978, 0.1415], ["O", "8f", 0.1191, 0.2133, 0.3206], ["O", "8f", 0.2036, 0.1466, 0.6751], ["O", "8f", 0.2005, 0.4319, 0.9371]], "relaxed_in": "r²SCAN", "starting_structure": "a measured one from the Crystallography Open Database"}, "values": {"host_band_gap_eV": 6.51, "stable_charges": [2, 0, -1, -2], "further_charges_may_be_stable": true, "transition_levels": [{"charges": "+2/0", "above_valence_band_eV": 3.62, "below_conduction_band_eV": 2.89}, {"charges": "0/-1", "above_valence_band_eV": 6.05, "below_conduction_band_eV": 0.46}, {"charges": "-1/-2", "above_valence_band_eV": 6.46, "below_conduction_band_eV": 0.05}], "formation_energy_with_fermi_level_at_valence_band_top_eV": {"+2": -6.0, "+1": -2.0, "0": 1.24, "-1": 7.29, "-2": 13.75}, "formation_energy_with_fermi_level_in_mid_gap_eV": 0.51, "growth_for_these_energies": {"favours_the_defect": "most", "chemical_potentials_from_elements_at_0_K_eV": {"O": -4.94}, "in_equilibrium_with": ["elemental Si", "solid Y₂O₃ from the Materials Project"]}, "opposite_growth": {"chemical_potentials_from_elements_at_0_K_eV": {"O": -1.1}, "in_equilibrium_with": ["O₂ gas at 1000 K and 1 bar"], "adds_to_formation_energy_eV": 3.85}, "unpaired_electrons": {"+2": 0, "0": 0, "-1": 1, "-2": 0}, "capture_of_a_carrier": {"charge_before": 1, "captures": "electron", "zero_phonon_line_eV": 3.28, "relaxation_energy_eV": 1.36, "mean_phonon_energy_meV": 66, "huang_rhys_factor": 20.6, "classical_barrier_to_nonradiative_capture_eV": 0.68, "emission_peak_if_radiative_eV": 1.92, "emission_width_at_300_K_eV": 0.76}}, "ground_state": {"method": "r²SCAN", "program": "our DFT code", "energy_above_hull_meV_per_atom": 0, "magnetic_order": "none"}, "notes_on_the_results": {"notes": ["Charges from +2 to −2 were calculated, in a supercell of 96 atoms whose images lie 10.4 Å apart. There, at one mean-value k-point, away from Γ, VASP relaxed 35 defect structures with PBEsol, and then, with r²SCAN, the best at each charge that the defect held. A relaxation stops, often at its first step in the second functional, once it is predicted to gain under 4 meV more in the first or 8 meV in the second, and that gain is counted. One that runs out of steps may have up to 50 meV left. The size correction (after Kumagai and Oba) uses a static permittivity of 10.0 to 12.0 by axis. Each of three sites of O had its own search through the charges. The numbers here are for the site O2, on which the defect costs least in r²SCAN, to within 0.1 eV, in mid-gap. Of the five sites that O has, only three were calculated.", "Aligned by the mean electrostatic potential, HSE06's valence-band top lies 0.76 eV below r²SCAN's, and its conduction-band bottom 0.29 eV above r²SCAN's, whose gap is 5.45 eV with the supercell's settings. Unless it is said below, a deep level stays put while those edges move, so its depth changes by that edge's shift.", "With r²SCAN, VASP also relaxed the states that are stable or nearly so in a larger supercell, of 192 atoms whose images lie 13.5 Å apart, and corrected them likewise. That changed their energies by +0.07 eV at +2, +0.02 eV at +1, 0.00 eV at 0, +0.01 eV at −1 and +0.05 eV at −2. The results include those changes, while the structures, the relaxation that follows a capture and any other state's energy are the first cell's. Counting from the valence-band top, the first cell alone gave (+2/0) at 3.65 eV; (0/−1) at 6.04 eV; (−1/−2) at 6.42 eV.", "The level (+2/0) takes more than one electron at once (negative U), and there the charge +1 lies 0.38 eV higher.", "At a charge of +2, its nearest Si (at first 1.63 Å away) moves about 0.9 Å outwards. At a charge of 0, its nearest Si (at first 1.63 Å away) moves about 0.2 Å inwards. At a charge of −1, with one unpaired electron and 49% of the atoms' spin on two Y, its nearest Si (at first 1.63 Å away) moves about 0.2 Å inwards. At a charge of −2, its nearest Si (at first 1.63 Å away) moves about 0.25 Å inwards.", "At a charge of +1 the defect can capture an electron from the conduction-band bottom, which frees 3.28 eV. The atoms then move, by 2.7 amu^½ Å in mass-weighted distance, and give 1.36 eV to phonons, so the emission peaks at 1.92 eV. Of that relaxation, 0.38 eV is the correction for the cell's size, mostly for the ions' polarisation beyond it. The motion and its forces are only those within the cell. By the forces that set off that motion, the phonons' mean energy is 66 meV, and so the Huang–Rhys factor is 21. That makes the band 0.71 eV wide at half its height in the cold, and 0.76 eV at 300 K. The two states' parabolas cross 0.68 eV up, which is the classical barrier to capture without light. Any error in HSE06's gap passes into these energies. This capture is at the level (+1/0), 3.23 eV above the valence-band top and 3.28 eV below the conduction-band bottom. That isn't among the levels above, since the state at a charge of +1 misses being stable by 0.38 eV where it comes nearest. In that state, with one unpaired electron and 48% of the atoms' spin on one Si and one O, its nearest Si (at first 1.63 Å away) moves by under 0.05 Å on average. Stiff modes rule the phonons' mean energy, so the Huang–Rhys factor is a lower bound. The electron is taken from its band's edge, though by this method it first traps itself in this crystal, by 0.25 eV, which would lower the zero-phonon line by as much. In our tests in GaN, this method's emission peaks were 0.15 to 0.9 eV too low.", "That near the conduction-band bottom, and at so high a charge, (−1/−2) may not lie in the gap at all, given the error of the correction for the cell's size.", "The levels on the other sites are only for information, and are from r²SCAN's energies in the first supercell, counted from HSE06's valence-band top. On O1 it costs 0.17 eV more in mid-gap, and has (+2/+1) at 3.55 eV; (+1/0) at 4.59 eV; (0/−1) at 6.16 eV. On O3 it costs 0.68 eV more in mid-gap, and has (+2/0) at 3.39 eV; (0/−1) at 5.89 eV; (−1/−4) at 6.43 eV. Another site is within 0.1 eV of the cheapest somewhere in the gap, and its donor and deepest levels may differ from the reported site's by over 0.25 eV, so the real crystal may have both sites' levels.", "O₂ is taken as no richer than at 1000 K and 1 bar, and all else is at 0 K. With the Fermi level less than 3.00 eV above the valence-band top its energy is below zero, so it would form until it had pushed the Fermi level back.", "The level (−1/−2) lies inside r²SCAN's own conduction band, and would leave the gap if it moved with that edge to HSE06's. By this method, the last electron at a charge of −2 is bound hardly more deeply, if at all, than one that traps itself in the perfect crystal, which gains 0.25 eV with its self-interaction avoided. So it may belong or pass to the host, and that charge may not be stable. An element's sites are numbered in the order in which the structure lists them. HSE06 often makes so wide a gap too narrow, by a few tenths of an eV or, in the widest, by over 2 eV, so levels may lie further from one edge or both than is given, and one just inside the true gap may be missed. The edges' error also passes into the formation energies of charged states, and of those with a shallow or localised carrier."]}, "run_times": {"this_property": ["Our DFT code, r²SCAN single point (32 atoms, 30 k-points): 17 s on 4 vCPUs (Intel Xeon 6975P-C).", "Our DFT code, HSE06 single point with band energies (32 atoms, 16 k-points, bands at 4 k-points): 2.1 min on 16 vCPUs (AMD EPYC).", "Our DFT code, r²SCAN single point with band energies (32 atoms, 60 k-points, bands at 4 k-points): 10 s on 16 vCPUs (AMD EPYC).", "Our DFT code, r²SCAN DFPT Γ-point phonons, permittivity and Born charges with their ground state (32 atoms, 30 k-points, further k-points of its own for the field's response): 86 s on 16 vCPUs (AMD EPYC).", "pydefect, finite-size charge corrections, 49 runs: 2 to 5 s each on 4 vCPUs, summing to 2.0 min.", "Its runs, timed or not, include those on the perfect crystal, and any on an element, but not those behind its hull of competing phases."]}}